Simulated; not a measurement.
{"material": "amorphous Al₅₁B₃₂Zr₁₇ oxide", "family": "silicate glasses and oxynitrides", "design": {"base": "Al", "second": "Zr", "second_percent": 17, "third": "B", "third_percent": 32, "fourth": null, "fourth_percent": 0, "nitrogen": 0}, "nominal_atomic_percent": {"Al": 19.73, "B": 12.38, "O": 61.32, "Zr": 6.58}, "method": "One cell of this glass, which learned potentials quenched from the melt and DFT then relaxed. One cell's values scatter about the glass's. Springs kept the hot anions from pairing. So fast a quench leaves more disorder than a real glass has, and the composition may really crystallise or unmix. VASP then calculated the cells in r²SCAN+rVV10 at one k-point, without spin. A cell counts as relaxed if no force is over 0.15 eV/Å. A learned potential proposes how the ions follow a strain or a field, and directions in which it slides are pinned. That can leave one cell's modulus a fifth too high. The moduli are Voigt's averages, an upper bound. Neighbours are counted within 1.32 times the cation's usual distance to its three nearest anions, and their means are over the cations. The mean bond length averages each kind of bond's median. The formation energy is from the elements' crystals and molecules, whose runs had their own cutoff and k-meshes, with no correction. The electrons' responses are plain r²SCAN's. The spectrum is of independent electrons on a finer mesh, with the empty bands raised by HSE06's shift. Tauc's line is fitted where α is 30,000 to 200,000 per cm, and no gap is given where it ends well below the cells' lowest transitions. The index is at 633 nm, from ε∞ in a finite field, with that spectrum's dispersion.", "check_against_measurements": {"summary": "Against measurements on dense films and bulk glasses of oxides and oxynitrides, this method's mean error, and its root-mean-square error in a change, were: density 1% low and 5% (45 cases); Young's modulus 18% low and 21% (29 cases); index 1% high and 3% (34 cases); dielectric constant κ 3% low and 37% (76 cases); Tauc gap 13% low and 23% (31 cases, and 1 with no value). Over amorphous materials of all sorts, they were 1% high and 2% for 50 bond lengths, and 1% high and 13% for 53 coordination numbers. No formation energy or thermal conductivity was compared.", "properties": {"density": {"bar": "met", "least_change_taken_as_resolved": "12%"}, "Young's modulus": {"bar": "missed, with an error in a change of 21% (23% among films), against a bar of 11% and 64% for predicting no change", "least_change_taken_as_resolved": "26%"}, "refractive index": {"bar": "missed, with an error in a change of 4.1% among films, against a bar of 3.5% and 19% for predicting no change", "least_change_taken_as_resolved": "7%"}, "dielectric constant κ": {"bar": "missed, with an error in a change of 37% (45% among films), against a bar of 15% and 90% for predicting no change", "least_change_taken_as_resolved": "45%"}, "Tauc gap": {"bar": "missed, with an error in a change of 23%, against a bar of 9% and 39% for predicting no change", "least_change_taken_as_resolved": "26%"}, "mean bond length": {"bar": "missed, with an error in a change of 2.7% among films, against a bar of 2% and 22% for predicting no change", "least_change_taken_as_resolved": "4%"}, "mean coordination number": {"bar": "missed, with an error in a change of 13% (15% among films), against a bar of 10% and 69% for predicting no change", "least_change_taken_as_resolved": "17%"}}}, "atoms_in_the_cell": {"Al": 19, "B": 13, "O": 62, "Zr": 7}, "density_g_per_cm3": 3.246, "youngs_modulus_gpa": 106.924, "mean_coordination": 4.487, "mean_bond_length_angstrom": 1.808, "formation_energy_ev_per_atom": -3.064, "bulk_modulus_gpa": 79.782, "shear_modulus_gpa": 41.877, "failures": [], "structure_from_the_learned_potential": {"cubic_cell_side_angstrom": 10.582, "positions_angstrom": {"Al": [[8.698, 7.728, 4.822], [8.859, 3.338, 7.923], [8.463, 1.92, 0.082], [9.406, 5.046, 5.482], [8.071, 9.085, 10.024], [1.756, 3.384, 3.11], [5.138, 0.096, 7.124], [1.773, 0.29, 4.038], [2.117, 9.818, 7.018], [3.299, 5.162, 1.059], [8.764, 6.525, 8.046], [4.485, 9.666, 3.189], [2.727, 2.222, 0.308], [7.643, 0.289, 4.655], [0.86, 5.075, 9.351], [3.467, 5.272, 8.489], [2.432, 9.966, 10.094], [6.152, 3.702, 1.615], [0.686, 7.347, 5.668]], "B": [[1.25, 4.578, 6.577], [10.3, 4.297, 1.397], [3.508, 5.257, 4.028], [2.081, 6.945, 3.173], [4.519, 2.463, 8.793], [4.233, 8.431, 0.68], [0.345, 2.605, 9.529], [6.697, 8.67, 7.741], [7.466, 4.557, 9.746], [0.219, 8.537, 2.973], [5.833, 1.549, 2.857], [7.541, 5.573, 3.241], [6.283, 9.045, 5.311]], "O": [[5.208, 8.672, 4.491], [6.278, 10.516, 5.74], [10.179, 1.587, 9.999], [8.734, 4.867, 7.073], [4.373, 5.928, 4.756], [1.648, 2.907, 9.705], [9.245, 0.862, 4.453], [4.295, 1.85, 10.089], [1.227, 0.137, 5.762], [1.453, 8.703, 0.203], [4.572, 7.261, 0.091], [7.716, 0.377, 9.94], [0.932, 9.788, 2.951], [4.999, 4.971, 1.179], [9.411, 7.202, 6.364], [7.425, 4.225, 2.981], [2.024, 10.528, 8.549], [6.328, 8.158, 6.477], [7.607, 9.059, 4.581], [6.004, 9.681, 8.307], [2.197, 7.344, 4.478], [4.972, 1.651, 7.816], [8.385, 6.008, 4.313], [6.843, 2.156, 0.9], [10.323, 8.142, 4.306], [7.79, 3.272, 9.303], [2.942, 5.947, 2.711], [9.147, 1.025, 1.704], [7.382, 5.704, 9.017], [6.583, 8.976, 0.457], [9.317, 3.399, 1.098], [7.824, 8.2, 8.366], [1.076, 1.891, 3.715], [8.418, 7.353, 0.166], [9.788, 8.676, 1.989], [0.213, 5.24, 0.543], [6.949, 6.551, 2.554], [1.836, 5.086, 7.714], [9.131, 1.842, 7.146], [7.008, 1.57, 3.635], [4.002, 8.506, 2.012], [4.321, 3.782, 8.662], [1.115, 3.273, 6.398], [3.436, 0.169, 3.936], [1.029, 7.353, 2.436], [2.558, 5.511, 10.046], [7.227, 4.721, 0.48], [3.832, 9.636, 6.626], [2.61, 3.499, 1.527], [9.791, 9.377, 10.121], [5.553, 0.265, 2.309], [1.982, 0.689, 0.702], [2.845, 4.13, 4.248], [10.325, 3.691, 8.872], [5.117, 2.64, 2.647], [9.422, 3.417, 4.846], [1.801, 8.093, 6.767], [0.171, 4.159, 2.693], [4.112, 9.624, 10.492], [10.331, 6.491, 8.971], [4.174, 6.545, 7.576], [0.59, 5.492, 5.706]], "Zr": [[8.899, 2.581, 3.068], [3.887, 7.556, 5.975], [6.488, 6.712, 0.604], [10.513, 1.776, 5.782], [10.445, 7.454, 0.346], [5.887, 0.305, 0.168], [0.048, 10.455, 1.027]]}}, "structure_relaxed_by_dft": {"cubic_cell_side_angstrom": 10.532, "positions_angstrom": {"Al": [[8.681, 7.681, 4.763], [8.753, 3.309, 7.858], [8.428, 1.85, 0.082], [9.361, 5.011, 5.442], [8.032, 8.979, 9.999], [1.738, 3.446, 3.072], [5.119, 0.136, 7.06], [1.734, 0.362, 3.986], [2.109, 9.794, 6.974], [3.401, 5.369, 0.995], [8.7, 6.482, 7.989], [4.389, 9.731, 3.238], [2.726, 2.301, 0.342], [7.627, 0.259, 4.591], [0.865, 4.996, 9.284], [3.459, 5.274, 8.447], [2.446, 9.984, 10.029], [6.179, 3.648, 1.582], [0.702, 7.316, 5.65]], "B": [[1.272, 4.532, 6.504], [10.252, 4.28, 1.385], [3.524, 5.245, 4.04], [2.186, 6.979, 3.162], [4.513, 2.472, 8.763], [3.995, 8.378, 0.855], [0.324, 2.573, 9.458], [6.638, 8.623, 7.705], [7.456, 4.517, 9.734], [0.268, 8.484, 2.938], [5.825, 1.539, 2.808], [7.503, 5.498, 3.224], [6.244, 9.0, 5.262]], "O": [[5.149, 8.667, 4.449], [6.275, 10.469, 5.7], [10.131, 1.528, 9.913], [8.651, 4.844, 7.022], [4.384, 5.882, 4.821], [1.605, 2.954, 9.691], [9.237, 0.805, 4.433], [4.256, 1.827, 10.04], [1.209, 0.132, 5.705], [1.475, 8.693, 0.155], [4.322, 7.107, 0.463], [7.678, 0.294, 9.912], [0.958, 9.757, 2.914], [5.051, 4.858, 0.988], [9.362, 7.175, 6.324], [7.432, 4.15, 2.971], [2.048, 0.023, 8.486], [6.272, 8.112, 6.432], [7.563, 8.985, 4.52], [5.938, 9.642, 8.261], [2.239, 7.346, 4.487], [4.986, 1.669, 7.784], [8.363, 5.966, 4.266], [6.801, 2.1, 0.859], [10.31, 8.094, 4.272], [7.733, 3.229, 9.265], [3.062, 5.967, 2.734], [9.09, 0.951, 1.686], [7.305, 5.66, 8.991], [6.481, 8.831, 0.398], [9.35, 3.295, 1.088], [7.756, 8.133, 8.333], [0.972, 1.937, 3.613], [8.39, 7.279, 0.2], [9.773, 8.596, 1.96], [0.186, 5.204, 0.508], [6.845, 6.452, 2.547], [1.863, 5.045, 7.635], [9.011, 1.784, 7.125], [7.014, 1.526, 3.561], [3.679, 8.612, 2.144], [4.31, 3.79, 8.648], [1.13, 3.222, 6.339], [3.412, 0.363, 3.967], [1.112, 7.323, 2.411], [2.515, 5.531, 9.966], [7.34, 4.688, 0.533], [3.814, 9.626, 6.569], [2.612, 3.608, 1.519], [9.755, 9.283, 10.042], [5.495, 0.249, 2.267], [1.988, 0.739, 0.7], [2.803, 4.148, 4.254], [10.248, 3.638, 8.768], [5.112, 2.641, 2.623], [9.372, 3.368, 4.864], [1.796, 8.065, 6.775], [0.136, 4.226, 2.707], [4.065, 9.482, 10.488], [10.272, 6.424, 8.894], [4.208, 6.595, 7.64], [0.589, 5.46, 5.658]], "Zr": [[8.964, 2.53, 3.059], [3.898, 7.534, 5.984], [6.444, 6.634, 0.589], [10.431, 1.742, 5.81], [10.44, 7.394, 0.303], [5.828, 0.249, 0.127], [0.066, 10.383, 0.993]]}}, "run_times": ["melt and quench on the learned potential PET-MAD-S 1.6 (with VASP's single points, to correct its pressure), 6 runs (98 to 101 atoms): 5,111 to 5,796 s each on 4 vCPUs (AMD EPYC).", "r²SCAN+rVV10 relaxation in VASP, 6 runs (98 to 101 atoms): 185 to 480 s each on 16 vCPUs (AMD EPYC, Intel Xeon).", "r²SCAN response to a field in VASP, 4 runs (98 to 101 atoms): 895 to 1,397 s each on 16 vCPUs (AMD EPYC).", "r²SCAN+rVV10 force constants in VASP, 4 runs (98 to 101 atoms): 408 to 605 s each on 16 vCPUs (AMD EPYC).", "r²SCAN+rVV10 elastic constants in VASP, 6 runs (98 to 101 atoms): 699 to 1,304 s each on 16 vCPUs (AMD EPYC).", "HSE06 levels in VASP, 4 runs (98 to 101 atoms): 100 to 152 s each on 16 vCPUs (AMD EPYC, Intel Xeon).", "r²SCAN optical spectrum in VASP, 4 runs (98 to 101 atoms): 327 to 474 s each on 16 vCPUs (AMD EPYC, Intel Xeon)."]}